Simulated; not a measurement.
{"formula": "MgTa2Pd9", "space_group": "I4/mmm", "property": "electric field gradients and quadrupole couplings", "method": {"name": "r²SCAN", "program": "our DFT code", "known_error": "In our tests on 74 crystals, 83 quadrupole couplings of various elements lay typically 10% from the measured ones, and within 25% four times in five, though small ones can be far off."}, "notes": ["The gradients are for atoms at rest. Vzz is the tensor's principal value of largest size. A coupling is the size of eQVzz/h, for the isotope's tabulated quadrupole moment Q (Stone, IAEA, INDC(NDS)-0833, 2021). A site's number counts its element's sites in the structure's order.", "Spin–orbit coupling is left out, which can move the gradients at and beside Ta. In our tests it moved some heavy elements' by next to nothing, and Bi's in Bi₂Se₃ by over half."], "caution": "Some of these results are doubtful; see the notes after them.", "structure": {"cell": {"a": 3.948, "c": 23.543}, "sites": [["Mg", "2a", 0, 0, 0], ["Ta", "4e", 0, 0, 0.3343], ["Pd", "2b", 0, 0, 0.5], ["Pd", "4d", 0, 0.5, 0.25], ["Pd", "4e", 0, 0, 0.1658], ["Pd", "8g", 0, 0.5, 0.0864]], "relaxed_in": "r²SCAN", "starting_structure": "a calculated one, made by putting other elements into a structure from the Materials Project or the Crystallography Open Database and relaxing it with the learned potential PET-OMat"}, "values": {"sites": {"Mg": {"Vzz_1e21_V_per_m2": 0.01}, "Ta": {"Vzz_1e21_V_per_m2": -7.12, "asymmetry": 0.0, "isotope": "181Ta", "quadrupole_coupling_size_MHz": 546, "highest_NQR_line_MHz": 117}, "Pd1": {"Vzz_1e21_V_per_m2": -3.42, "asymmetry": 0.0, "isotope": "105Pd", "quadrupole_coupling_size_MHz": 54.5, "highest_NQR_line_MHz": 16.4}, "Pd2": {"Vzz_1e21_V_per_m2": 1.43, "asymmetry": 0.0, "isotope": "105Pd", "quadrupole_coupling_size_MHz": 22.8, "highest_NQR_line_MHz": 6.84}, "Pd3": {"Vzz_1e21_V_per_m2": -11.9, "asymmetry": 0.0, "isotope": "105Pd", "quadrupole_coupling_size_MHz": 190, "highest_NQR_line_MHz": 56.9}, "Pd4": {"Vzz_1e21_V_per_m2": -6.0, "asymmetry": 0.88, "isotope": "105Pd", "quadrupole_coupling_size_MHz": 95.8, "highest_NQR_line_MHz": 25.8}}}, "ground_state": {"method": "r²SCAN", "program": "our DFT code", "energy_above_hull_meV_per_atom": 51, "magnetic_order": "none"}, "notes_on_the_results": {"notes": ["At Mg, a coarser mesh of k-points changes the gradient by 152%.", "The gradient at Pd1, Pd2, Pd3 and Pd4 is what is left of large parts that cancel. In our repeats of gradients over 0.3 × 10²¹ V/m² that passed our other checks, our DFT code's and VASP's sizes differed by over a quarter at 3 of 36 sites of Pd and 12 of 55 of Pt.", "At Ta, Pd1, Pd2, Pd3 and Pd4, a coarser mesh of k-points may change the gradient by up to a quarter, or by 0.04 × 10²¹ V/m² where it is small.", "At Mg the asymmetry comes out as 0.00, with Vzz along c, and 25Mg's coupling and highest NQR line as 0.034 and 0.01 MHz. Only Vzz is given as a value, and it shows only that the gradient is near zero, since in a metal so small a one may be mostly the k-mesh's noise.", "Where the asymmetry is near 1, Vzz's sign and axis say little.", "The remaining notes are on the crystal's structure and ground state.", "Another structure of this formula, one from Alexandria in space group P4/mmm, lies 36 meV per atom below the crystal."]}, "run_times": {"this_property": ["Our DFT code, r²SCAN single point with electric field gradients (12 atoms, 1,024 k-points): 15 s on 16 vCPUs (AMD EPYC).", "Our DFT code, r²SCAN single point with electric field gradients (12 atoms, 675 k-points): 30 s on 4 vCPUs (AMD EPYC).", "Together these used 6.0 vCPU-minutes."]}}